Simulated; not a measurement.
{"formula": "CaLaCrWO6", "space_group": "Pc", "property": "surface energy and band edges", "of": {"face": "(0 1 1)", "terminations": ["half a plane of Cr, with O at 0.75 Å beneath it as cut", "half a plane of Cr, with O at 0.79 Å and Ca at 0.92 Å beneath it as cut"]}, "method": {"name": "r²SCAN+U (U = 1 eV on Cr and 3 eV on W) on a slab", "program": "dft"}, "notes": ["The cut leaves half of one plane on each side, and a face that ends in a whole plane can have very different values.", "The slab's two sides differ, so its energy and stress are their means, and any pair of numbers is in the order of the terminations.", "With a U, the d or f electrons at a face may have several states, and no other was sought.", "The slab is bare and stoichiometric. A learned potential (PET-OMat) chose its cut.", "The values leave out spin–orbit coupling.", "The remaining notes are on the crystal's structure and ground state.", "The gap in r²SCAN+U may be too narrow, but a U on Mo or W can also open a gap in a crystal that is really a metal.", "The magnetic orders were compared without spin–orbit coupling, which is strong on W, and can change which is lowest.", "r²SCAN+U can choose the wrong magnetic order, or give one to a crystal that really has none."], "caution": "Some of these results are doubtful; see the notes after them.", "values": {"mean_surface_energy_J_per_m2": null, "ionisation_energy_eV": null, "electron_affinity_eV": null}, "structure": {"cell": {"a": 5.516, "b": 5.611, "c": 9.573, "beta": 125.83}, "sites": [["Ca", "2a", 0, 0.2012, 0], ["La", "2a", 0.4799, 0.288, 0.5045], ["Cr", "2a", 0.7369, 0.2498, 0.2512], ["W", "2a", 0.2386, 0.2502, 0.7524], ["O", "2a", 0.0652, 0.0363, 0.2915], ["O", "2a", 0.3999, 0.4574, 0.2082], ["O", "2a", 0.4893, 0.0309, 0.707], ["O", "2a", 0.5773, 0.2659, 1.003], ["O", "2a", 0.909, 0.227, 0.4996], ["O", "2a", 0.9831, 0.4636, 0.7997]], "relaxed_in": "r²SCAN+U (U = 1 eV on Cr and 3 eV on W)", "starting_structure": "a calculated one from the Alexandria database", "slab": {"atoms": 100, "thickness_A": 22.7, "surface_cell": {"a": 5.52, "b": 9.58, "gamma": 89.5}}}, "ground_state": {"method": "r²SCAN+U", "program": "dft", "energy_above_hull_meV_per_atom": 74, "magnetic_order": "ferrimagnetic"}, "notes_on_the_results": {"notes": ["Those differ slightly, which adds to the error of any difference between the runs, and can by itself fail a check.", "As cut, the slab has an electric field inside, from a polar cut or from charge that passes between its sides, and it wasn't relaxed. Another termination of this face needn't have one. Such a field tilts a slab's levels, and makes its energy depend on its thickness. So its figures are unreliable, and none is given as a value.", "The cut breaks 11.4 Cr–O (1.98 to 2.02 Å), 9.5 La–O (2.43 to 3.16 Å) and 7.6 Ca–O (2.40 to 2.76 Å) bonds per nm², for the two new faces together.", "The remaining notes are on the crystal's structure and ground state.", "The lowest calculated mixture of competing phases rests on the fitted energy of W, with which that metal's compounds are usually off by 0.1 eV for each of its atoms, and seldom by over 0.3. Alloys and other metal-rich compounds of W are left out in r²SCAN+U, and one of them might lower the mixture.", "In rougher runs, whose k-points may differ, another magnetic order lies only 2.5 meV per Cr or W atom above the one that is given, and has a gap in r²SCAN+U that is about 0.5 eV wider."], "on_the_method": {"known_error": "None applies, since it gives no value."}}, "run_times": {"this_property": ["The learned potential PET-OMat, first guess at the structure, which DFT may not use (20 atoms): 13 s on 4 vCPUs (Intel Xeon).", "The learned potential PET-OMat, screening and relaxations of candidate slabs, 4 runs (at most 96 atoms): from 84 s (1 face) to 5.3 min (14 faces) on 16 vCPUs, summing to 11 min.", "r²SCAN+U single point, 22 runs (spin-polarised): from 14 s (20 atoms, 60 k-points) to 48 min (60 atoms, 100 k-points, cell with vacuum) on 16 vCPUs, summing to 2.1 h.", "r²SCAN+U single point, 2 runs (100 atoms, 60 k-points, spin-polarised, cell with vacuum): 23 to 24 min each on 32 vCPUs (Intel Xeon).", "r²SCAN+U single point, 2 runs (spin-polarised, cell with vacuum): 2.2 h (60 atoms, 100 k-points) and 3.4 h (100 atoms, 60 k-points) on 32 vCPUs (Intel Xeon).", "r²SCAN+U single point (100 atoms, 12 k-points, spin-polarised, cell with vacuum): 52 min on 16 vCPUs (AMD EPYC).", "r²SCAN+U relaxation in a fixed cell, 12 runs (spin-polarised): from 53 s (20 atoms, 60 k-points, 6 steps) to 14 min (60 atoms, 28 k-points, cell with vacuum, 6 steps) on 16 vCPUs (Intel Xeon), summing to 57 min.", "r²SCAN+U relaxation in a fixed cell (100 atoms, 28 k-points, spin-polarised, cell with vacuum, 11 steps): 46 min on 32 vCPUs (Intel Xeon).", "r²SCAN+U single point with band energies, 2 runs (60 atoms, bands at 29 k-points, spin-polarised, cell with vacuum): 2.1 min (12 k-points) and 6.8 min (20 k-points) on 16 vCPUs.", "r²SCAN+U single point with band energies (20 atoms, 36 k-points, bands at 1 k-point, spin-polarised): 22 s on 4 vCPUs (Intel Xeon).", "HSE06 single point with band energies, 2 runs (20 atoms, 36 k-points, bands at 4 k-points, spin-polarised): 83 s to 1.9 min each on 16 vCPUs (Intel Xeon).", "PBEsol+U single point, 2 runs (20 atoms, 12 k-points, spin-polarised): 16 to 18 s each on 4 vCPUs (AMD EPYC).", "PBEsol+U search for the lowest filling of the orbitals (20 atoms, 12 k-points, spin-polarised, light settings): 2.3 min on 4 vCPUs (AMD EPYC).", "HSE06 single point, 2 runs (40 atoms, spin-polarised, cell with vacuum): 53 min (9 k-points) and 70 min (6 k-points) on 16 vCPUs (Intel Xeon).", "HSE06 single point, unfinished (60 atoms, 12 k-points, spin-polarised, cell with vacuum): 20 h on 16 vCPUs (Intel Xeon).", "Together these used 649 vCPU-hours.", "These runs were for 7 cuts of its faces together."]}}